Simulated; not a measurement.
{"formula": "PdSbTe4", "space_group": "P2/m", "property": "relaxed structure and formation energy", "method": {"name": "r²SCAN+rVV10", "program": "dft", "known_error": "On layered crystals in our tests, it missed measured formation enthalpies by 0.08 eV per atom and volumes by 1.9% on average. Its competing phases and elements may have used any of our builds. Put on one zero, their energies agreed within 0.13 meV per atom in nine of ten, but about one magnetic run in fifty ended in another state."}, "notes": ["A learned potential took the relaxation's first steps, and DFT finished it. No distortion of lower symmetry was looked for, except any that an order of spins or orbitals brings, so the crystal may be unstable against one.", "The values with spin–orbit coupling rest on a further run, with no atom moved. All the others leave it out.", "The hull is built from a list of measured and predicted phases of these elements, in the same method. Most of those were relaxed by a learned potential and then loosely by DFT, which in a few left the potential's cell as it was.", "In our tests the cohesive energies of 22 transition metals missed by 0.4 eV per atom on average, and a compound carries its elements' errors in proportion.", "The states at the Fermi level are averaged over about 0.1 eV.", "A label such as Te1 counts that element's sites, in the structure's order.", "The formation energy is relative to fcc Pd (ferromagnetic in r²SCAN+rVV10, unlike the real metal; the moments lower that metal by about 10 meV per Pd atom), rhombohedral Sb and trigonal Te.", "Our list of phases has no other structure of this formula, so none was compared."], "values": {"formation_energy_eV_per_atom": -0.179, "energy_above_hull_meV_per_atom": 49, "cohesive_energy_eV_per_atom": 3.06, "band_gap_eV": 0.0, "states_at_fermi_level_per_eV_per_atom": 0.47, "unenhanced_sommerfeld_coefficient_mJ_per_K2_per_mol_of_atoms": 1.11, "density_g_per_cm3": 7.37, "volume_Å3_per_atom": 27.75, "magnetic_order": "none", "formation_energy_with_spin_orbit_eV_per_atom": -0.178, "band_gap_with_spin_orbit_eV": 0.0, "states_at_fermi_level_with_spin_orbit_per_eV_per_atom": 0.46, "dimensions_of_bonding": 2, "is_polar": false, "nearest_neighbours_Å": {"Pd–Te": 2.74, "Sb–Te": 2.99}, "neighbours": {"Pd": "6 Te (4 at 2.74 and 2 at 2.79 Å) [PdTe₆ octahedron, angles 82 to 98°]", "Sb": "6 Te (2 at 2.99 and 4 at 3.01 Å) [SbTe₆ octahedron, angles 82 to 98°]", "Te1": "1 Pd at 2.79 Å and 2 Sb at 3.01 Å", "Te2": "2 Pd at 2.74 Å, 1 Sb at 2.99 Å and 1 Te at 3.24 Å"}, "lowest_mixture_of_other_formulas": [{"formula": "PdTe2", "space_group": "P-3m1", "share_of_atoms": 0.5, "formation_energy_eV_per_atom": -0.349, "structure_is_from": "the Materials Project"}, {"formula": "Sb2Te3", "space_group": "R-3m", "share_of_atoms": 0.417, "formation_energy_eV_per_atom": -0.128, "structure_is_from": "the Materials Project"}, {"formula": "Te", "share_of_atoms": 0.083}], "energy_above_that_mixture_meV_per_atom": 49}, "structure": {"cell": {"a": 5.549, "b": 4.135, "c": 7.256, "beta": 91.07}, "sites": [["Pd", "1a", 0, 0, 0], ["Sb", "1f", 0, 0.5, 0.5], ["Te", "2m", 0.3017, 0, 0.3111], ["Te", "2n", 0.2655, 0.5, 0.8632]], "relaxed_in": "r²SCAN+rVV10", "before_relaxation": {"source": "a calculated one from the Alexandria database", "space_group": "P2/m", "cell": {"a": 5.457, "b": 4.224, "c": 7.409, "beta": 90.39}, "sites": [["Pd", "1a", 0, 0, 0], ["Sb", "1f", 0, 0.5, 0.5], ["Te", "2m", 0.2987, 0, 0.3015], ["Te", "2n", 0.2737, 0.5, 0.8607]]}}, "notes_on_the_results": {"notes": ["Through its 6 Te, Pd shares edges with 2 Pd and 4 Sb. Through its 6 Te, Sb shares edges with 4 Pd and 2 Sb.", "The strongest bonds, judged by their lengths, form layers, and the shortest contact between those is Te–Te at 3.24 Å.", "No lower state came from starting with parallel or opposed spins."]}, "run_times": {"relaxation_and_ground_state": ["The learned potential PET-MAD, first guess at the structure, which DFT may not use (6 atoms): 13 s on 4 vCPUs (AMD EPYC).", "r²SCAN+rVV10 single point, 5 runs (6 atoms): from 9 s (200 k-points, light settings) to 13 s (60 k-points, spin-polarised) on 4 vCPUs (AMD EPYC), summing to 56 s.", "r²SCAN+rVV10 single point, 9 runs: from 8 s (6 atoms, 200 k-points, spin-polarised, light settings) to 12 s (12 atoms, 120 k-points, spin-polarised, light settings) on 16 vCPUs (AMD EPYC), summing to 82 s.", "r²SCAN+rVV10 relaxation, 2 runs (6 atoms): 12 s (224 k-points, 6 steps) and 25 s (540 k-points, 9 steps) on 16 vCPUs (AMD EPYC).", "r²SCAN+rVV10 single point with band energies (6 atoms, 280 k-points, bands at 388 k-points): 13 s on 16 vCPUs (AMD EPYC).", "r²SCAN+rVV10 single point with density of states (6 atoms, 120 k-points, 960-point k-mesh for the density of states): 13 s on 16 vCPUs (AMD EPYC).", "r²SCAN+rVV10+SOC single point with density of states (6 atoms, 120 k-points, 960-point k-mesh for the density of states): 32 s on 16 vCPUs (AMD EPYC).", "Together these used 52 vCPU-minutes."]}}